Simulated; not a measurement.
{"formula": "MgNiGe2O6", "space_group": "C2/c", "property": "magnetic ordering temperature, exchange couplings and magnons", "method": {"name": "r²SCAN+U (U = 2.4 eV on Ni) fit to collinear orders' energies, with a classical Monte Carlo", "program": "The DFT code and UppASD 6.0.2", "known_error": "On oxides and fluorides with a U it was mostly too low, and came within a quarter of the measured ordering temperature for 7 of 9 in our first test but only 1 of 11 in a second, where it gave 0.1 to 2 times the measured one, and it was far too high for a ferromagnetic iodide."}, "notes": ["The couplings are from the energies of collinear orders, with the relaxed crystal held. 15 runs were made, in cells of up to 40 atoms. The k-meshes have 24 to 45 points.", "The magnons are from linear spin-wave theory without anisotropy.", "The Curie–Weiss temperature is much rougher than an ordering temperature, and can have the wrong sign where couplings compete.", "A coupling's neighbours are the number of such pairs that an atom of its first site has, on average.", "With the same couplings, quantum spins S would have mean-field and Curie–Weiss temperatures (S + 1)/S times as large as these classical ones.", "With a U the couplings and magnons may still be too strong. Classical spins order too low, which can hide that in the temperature.", "The remaining notes are on the crystal's structure and ground state.", "In our tests on oxides of divalent Mn or Ni, the gap in r²SCAN with a U was mostly too narrow, by up to 1.8 eV.", "r²SCAN+U can choose the wrong magnetic order, or give one to a crystal that really has none."], "caution": "Some of these results are doubtful; see the notes after them.", "values": {"neel_temperature_K": 8.1, "mean_field_temperature_K": 11, "curie_weiss_temperature_K": -0.91, "model_keeps_the_order": true, "magnon_bandwidth_meV": 4.2, "fastest_magnon_speed_km_per_s": 1.2, "slowest_magnon_speed_km_per_s": 0.66, "mean_spins_with_what_they_induce_μB": {"Ni": 2.0}, "chief_couplings": [{"pair": "Ni–Ni", "distance_Å": 3.18, "neighbours": 2, "spins": "parallel", "J_meV": 0.67}, {"pair": "Ni–Ni", "distance_Å": 5.62, "neighbours": 2, "spins": "opposed", "J_meV": -0.28}, {"pair": "Ni–Ni", "distance_Å": 6.87, "neighbours": 4, "spins": "opposed", "J_meV": -0.25}]}, "structure": {"cell": {"a": 10.534, "b": 8.825, "c": 5.483, "beta": 113.36}, "sites": [["Mg", "4e", 0, 0.2416, 0.25], ["Ni", "4e", 0, 0.5916, 0.25], ["Ge", "8f", 0.2097, 0.0929, 0.7064], ["O", "8f", 0.1104, 0.4078, 0.1581], ["O", "8f", 0.1179, 0.2585, 0.6551], ["O", "8f", 0.1458, 0.0468, 0.3595]], "relaxed_in": "r²SCAN+U (U = 2.4 eV on Ni)", "starting_structure": "a calculated one from the Alexandria database"}, "ground_state": {"method": "r²SCAN+U", "program": "dft", "energy_above_hull_meV_per_atom": 54, "magnetic_order": "antiferromagnetic"}, "notes_on_the_results": {"notes": ["They are fitted to E = −Σ J e·e over pairs of unit vectors, so a positive J favours parallel spins. There are 6 couplings, out to 7.4 Å, which take in those of longer bonds. Of the couplings, 3 are too small to tell from none, and taken as none. The fit misses the energies by 0.03 meV per spin, where those energies span 2.3 meV per spin. So large a misfit could hide weak couplings that matter, so the results are rough.", "All of one atom's couplings add up to: Ni +2.90 meV. In such a sum each counts as positive where it favours this order. In the model, parallel spins lie 1.6 meV per spin above this order, with the structure held.", "In the model this order is stable against every small turn, so no spiral, canting or other order lies lower.", "The remaining notes are on the crystal's structure and ground state.", "Another structure of this formula, one from the Materials Project in space group C2/c too but with its atoms arranged differently, lies 41 meV per atom below the crystal."]}, "run_times": {"this_property": ["r²SCAN+U single point, 13 runs (40 atoms, spin-polarised): from 12 s to 17 s (both of those: 24 k-points) on 16 vCPUs (AMD EPYC), summing to 3.3 min.", "r²SCAN+U single point, 2 runs (20 atoms, 45 k-points, spin-polarised): 17 to 28 s each on 4 vCPUs (AMD EPYC).", "UppASD, classical Heisenberg Monte Carlo temperature scan with the model's ground state and spin waves (4 spins and 16 couplings per cell, supercells of some thousands of spins): 16 s on 16 vCPUs (Intel Xeon).", "Together these used 60 vCPU-minutes."]}}